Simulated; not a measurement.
{"formula": "LaCuSe2", "space_group": "P2_1/c", "property": "point defect", "of": {"defect": "La on Cu's site"}, "method": {"name": "DD-RSH-CAM supercell at one k-point, with the atoms held where r²SCAN left them after a search in PBEsol, and corrected for its size", "program": "VASP 6.6.1, with our DFT code for the band gap and the permittivities, our DFT code for the step to the valence-band top, and pydefect 0.10.1 for the correction", "known_error": "This sort of defect wasn't checked systematically, but donors' levels deeper than 0.1 eV were 0.4 eV from measured ones on average, and anion vacancies' 0.2 eV. Any check of this hybrid's levels against measurement, here or in the notes, used r²SCAN's step from the supercell's highest filled level to the valence-band top. None was repeated with the hybrid's own step, which is used here. That step is calculated in our DFT code, and is taken to be the same in VASP."}, "notes": ["Charges from +2 to −2 were calculated, in a supercell of 48 atoms whose images lie 10.2 Å apart. There, at one mean-value k-point, away from Γ, VASP relaxed 21 defect structures with PBEsol, and then, with r²SCAN, the best at each charge that the defect held. A relaxation stops, often at its first step in the second functional, once it is predicted to gain under 4 meV more in the first or 8 meV in the second, and that gain is counted. One that runs out of steps may have up to 50 meV left. The size correction (after Kumagai and Oba) uses a static permittivity of 17 to 21 by axis.", "Where La has a partly filled d or f shell, its levels are less sure, since its structures and spins come from semilocal functionals, and a hybrid too can misplace such a shell. Much of the conduction-band bottom lies on La, whose 4f levels r²SCAN misplaces, so the defect's levels are less sure than usual.", "Only the nearest neighbours are listed, so longer bonds may be left out.", "The remaining notes are on the crystal's structure and ground state.", "r²SCAN puts Cu's and Ag's filled d levels too high, so such a compound's gap is typically 0.6 to 1.1 eV too narrow, and can close."], "caution": "Some of these results are doubtful; see the notes after them.", "values": {"host_band_gap_eV": 1.91, "stable_charges": [2, 1, 0], "transition_levels": [{"charges": "+2/+1", "above_valence_band_eV": 1.51, "below_conduction_band_eV": 0.4}, {"charges": "+1/0", "above_valence_band_eV": null, "below_conduction_band_eV": null}]}, "structure": {"cell": {"a": 6.853, "b": 7.596, "c": 7.24, "beta": 97.26}, "sites": [["La", "4e", 0.191, 0.0503, 0.2999], ["Cu", "4e", 0.4314, 0.6571, 0.452], ["Se", "4e", 0.0901, 0.7249, 0.4985], ["Se", "4e", 0.4088, 0.1144, 0.7229]], "relaxed_in": "r²SCAN", "starting_structure": "a measured one from the Crystallography Open Database"}, "ground_state": {"method": "r²SCAN", "program": "our DFT code", "energy_above_hull_meV_per_atom": 0, "magnetic_order": "none"}, "notes_on_the_results": {"notes": ["VASP then ran DD-RSH-CAM on four of the defect's structures and on the perfect cell, with the atoms held. Those are the states that were stable in r²SCAN or might become so, with any other spin that lay lowest in PBEsol but that neither of the two could hold, and the hybrid hasn't tested any other charge. The valence-band top is the perfect cell's highest level, moved by DD-RSH-CAM's own step from its k-point to the true top, and the gap of 1.9 eV is DD-RSH-CAM's by our DFT code. The step from the perfect cell's highest filled level to the valence-band top is 0.36 eV, by two DD-RSH-CAM runs in our DFT code on r²SCAN's structures: the perfect supercell at its one k-point, and the crystal's own cell on a k-mesh. Having only one k-point shifts that level, usually downwards through the exact exchange, and counting the step from it cancels that error. DD-RSH-CAM's share of exact exchange falls from 100% at short range to 11% at long range, which is the inverse of the crystal's electronic permittivity, and is half way between at 0.4 Å. In our tests DD-RSH-CAM gives Cu₂O its measured gap, but makes those of CuCl, CuBr and CuI 0.5 to 0.8 eV too wide.", "A carrier that is widely spread in r²SCAN isn't shown to be localised in the hybrid. In so small a cell its exchange with itself and the size correction then make its level too deep, so that isn't settled.", "As the Fermi level rises through the gap, the defect's charge goes from +2 to +1, then 0. (+2/+1) lies 1.51 eV above the valence-band top and 0.40 eV below the conduction-band bottom. (+1/0) isn't settled, and came out 1.75 eV above the valence-band top and 0.16 eV below the conduction-band bottom. No negative state was found to be stable in the gap (though the crossing (0/−1) lies only 0.02 eV inside the conduction band).", "Counting from the valence-band top, the study from r²SCAN's energies, in HSE06's gap of 1.7 eV, has (+2/+1) at 1.33 eV; (+1/0) at 1.61 eV. That puts (+2/+1) 0.39 eV and (+1/0) 0.11 eV below HSE06's conduction-band bottom.", "At a charge of +2, it has 5 Se at 2.78 to 3.07 Å and 1 Cu at 3.14 Å, where Cu had 4 Se at 2.46 to 2.64 Å and 1 Cu at 2.63 Å, and lies 0.6 Å off the site. At a charge of +1, with one unpaired electron and 48% of the atoms' spin on two La, it has 5 Se at 2.74 to 3.15 Å and 1 Cu at 2.98 Å, where Cu had 4 Se at 2.46 to 2.64 Å and 1 Cu at 2.63 Å, and lies 0.5 Å off the site. At a charge of 0, it has 5 Se at 2.78 to 3.30 Å and 1 Cu at 2.85 Å, where Cu had 4 Se at 2.46 to 2.64 Å and 1 Cu at 2.63 Å, and lies 0.5 Å off the site.", "In r²SCAN another spin lay about as low at a charge of 0. The hybrid may not have been run with that spin, so such a charge may be more stable than it seems here."]}, "run_times": {"this_property": ["Our DFT code, r²SCAN DFPT permittivity and Born charges with their ground state (16 atoms, 60 k-points, further k-points of its own for the field's response): 2.5 min on 16 vCPUs (AMD EPYC).", "Our DFT code, RPA@r²SCAN dielectric matrix at one q-point with its ground state (16 atoms, 2 k-points, 1,560 empty bands, 150 eV screening cutoff): 59 s on 16 vCPUs (AMD EPYC).", "Our DFT code, DD-RSH-CAM single point (16 atoms, 40 k-points): 8.6 min on 16 vCPUs (AMD EPYC).", "Our DFT code, DD-RSH-CAM's screened stand-in single point with band energies (16 atoms, 40 k-points, bands at 1 k-point): 7.4 min on 16 vCPUs (AMD EPYC).", "Our DFT code, r²SCAN single point (16 atoms, 36 k-points): 19 s on 4 vCPUs (AMD EPYC).", "Our DFT code, HSE06 single point with band energies (16 atoms, 40 k-points, bands at 1 k-point): 4.7 min on 16 vCPUs (AMD EPYC).", "Our DFT code, r²SCAN single point with band energies (16 atoms, 60 k-points, bands at 4 k-points): 26 s on 4 vCPUs (AMD EPYC).", "Our DFT code, r²SCAN DFPT Γ-point phonons, permittivity and Born charges with their ground state (16 atoms, 60 k-points, further k-points of its own for the field's response): 4.2 min on 16 vCPUs (AMD EPYC).", "pydefect, finite-size charge corrections, 24 runs: 2 to 3 s each on 4 vCPUs, summing to 53 s.", "Our DFT code, DD-RSH-CAM single point of the perfect supercell for the step to the valence-band top (48 atoms, 1 k-point): 36 s on 16 vCPUs (Intel Xeon).", "Our DFT code, DD-RSH-CAM single point with band edges for the step to the valence-band top (16 atoms, 64 k-points): 76 s on 16 vCPUs (Intel Xeon).", "Its runs, timed or not, include those on the perfect crystal, and the semilocal search for the defect's structures."]}}